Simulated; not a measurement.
{"formula": "OsP2", "space_group": "Pnnm", "property": "relaxed structure and ground state", "method": {"name": "r²SCAN+D4", "program": "dft", "in_general": "The crystal is relaxed with density functional theory in a plane-wave PAW code, using r²SCAN+D4, with spin. That is r²SCAN, a meta-GGA functional, with the D4 correction for dispersion forces. DFT starts from a learned potential's guess (PET-MAD or PET-OMat) where that lies near the starting structure, and from the starting structure too where the guess goes far. A few collinear magnetic orders are tried wherever a moment survives, and the relaxation keeps the starting symmetry unless such an order lowers it. All this is at 0 K, for perfectly ordered crystals, without zero-point energy, spin–orbit coupling or a Hubbard U. D4 adds an attraction between pairs of atoms, whose strength goes by their elements, their numbers of neighbours and their estimated charges, and a term for triples. For many elements the pairs' strength can change abruptly with the number of neighbours, which put steps of up to 40 meV per atom in the energies of their measured crystals as we scaled the cells. Such steps turned up with Be, Na, Mg, K, Ca, Cr, Mn, Fe, Co, Ni, Rb, Sr, Tc, Ru, Pd, In, Sn, Cs, Ba, Eu, Re, Os, Tl and Pb, though seldom with some of them. Smaller ones, of up to about 7 meV per atom, also turned up with some of the other elements, most often Mo and W."}, "notes": ["The dispersion term of r²SCAN+D4 can change abruptly with an atom's number of neighbours. As we scaled measured crystals' cells, this put steps of up to 13 meV per atom in the energies of some with Os. We didn't check this crystal or its elements' references for such a step. One could make its cell and energy wrong."], "values": {"volume_Å3_per_atom": 14.66, "density_g_per_cm3": 9.52, "formation_energy_eV_per_atom": -0.635, "band_gap_eV": 0.91, "least_direct_gap_eV": 1.22, "magnetic_order": "none"}, "structure": {"cell": {"a": 5.09, "b": 5.895, "c": 2.931}, "sites": [["Os", "2a", 0, 0, 0], ["P", "4g", 0.1629, 0.3728, 0]], "relaxed_in": "r²SCAN+D4", "starting_structure": "a measured one from the Crystallography Open Database", "before_relaxation": {"space_group": "Pnnm", "cell": {"a": 5.101, "b": 5.902, "c": 2.918}, "sites": [["Os", "2a", 0, 0, 0], ["P", "4g", 0.1634, 0.3723, 0]]}}, "measured": ["Measured at an unlisted temperature: a = 5.101 Å, b = 5.902 Å and c = 2.918 Å (Acta Chemica Scandinavica A 31, 253, 1977; COD 9009916). The relaxed volume is 0.1% larger. In the measured cell, the relaxed fractional coordinates put every atom within 0.01 Å of its measured place."], "notes_on_the_results": {"notes": ["Relaxed OsP₂: space group Pnnm, 6 atoms in the primitive cell, 14.66 Å³ per atom, 9.52 g/cm³", "Neighbours: Os has 6 P (2 at 2.35 and 4 at 2.38 Å) and 2 Os at 2.93 Å [OsP₆ octahedron, angles 76 to 104°]. P has 1 P at 2.24 Å and 3 Os (1 at 2.35 and 2 at 2.38 Å).", "Formation energy: −0.635 eV per atom, from hcp Os (space group P6_3/mmc) and black P (space group Cmce; measured enthalpies start from red P or else from white P, which lies higher).", "Magnetism: no moments survive from a start with parallel spins.", "Band gap (r²SCAN+D4): 0.91 eV, indirect, from a point near k = (0, 0.37, 0.19) to a point near k = (0, 0, 0.15). The least direct gap is 1.22 eV, at a point near k = (0, 0, 0.05). Here k is in the reciprocal axes of the conventional cell."]}, "run_times": {"this_calculation": ["The learned potential PET-MAD, first guess at the structure, which DFT may not use (6 atoms): 11 s on 4 vCPUs (AMD EPYC).", "r²SCAN+D4 single point, 2 runs (6 atoms): 6 s (108 k-points, spin-polarised) and 7 s (450 k-points) on 4 vCPUs (Intel Xeon).", "r²SCAN+D4 relaxation (6 atoms, 216 k-points, 6 steps): 9 s on 4 vCPUs (Intel Xeon).", "r²SCAN+D4 single point with band energies, 3 runs (6 atoms, 270 k-points): from 7 s (bands at 46 k-points) to 12 s (bands at 256 k-points) on 4 vCPUs (Intel Xeon), summing to 26 s.", "Together these used 3.9 vCPU-minutes."]}}